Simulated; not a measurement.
{"formula": "Pt5SnSi", "space_group": "P4/mmm", "property": "relaxed structure and formation energy", "method": {"name": "r²SCAN", "program": "our DFT code", "known_error": "On alloys and other crystals with few anions or none in our tests, it missed measured formation enthalpies by 0.05 eV per atom and volumes by 1.5% on average. Its competing phases and elements may have used one too. Put on one zero, their energies agreed within 0.13 meV per atom in nine of ten, but about one magnetic run in fifty ended in another state."}, "notes": ["A learned potential took the relaxation's first steps, and DFT finished it. No distortion of lower symmetry was looked for, except any that an order of spins or orbitals brings, so the crystal may be unstable against one.", "The values with spin–orbit coupling rest on a further run, with no atom moved. All the others leave it out. In our tests on six compounds, our DFT code and VASP differed by 0.01 eV per atom on average in the coupling's effect on the formation energy.", "The hull is built from a list of measured and predicted phases of these elements, in the same method. Most of those were relaxed by a learned potential and then loosely by DFT, which in a few left the potential's cell as it was.", "In our tests the cohesive energies of 22 transition metals missed by 0.4 eV per atom on average, and a compound carries its elements' errors in proportion.", "The states at the Fermi level are averaged over about 0.1 eV.", "A label such as Pt1 counts that element's sites, in the structure's order.", "The formation energy is relative to fcc Pt, grey Sn and diamond Si.", "Our list of phases has no other structure of this formula, so none was compared.", "The relaxed crystal is itself among the listed phases, one from the Materials Project.", "r²SCAN puts grey tin, the reference for Sn, about 0.1 eV per atom too far below white tin, the metal (against the real difference in Mehl et al., arXiv:2010.07168). So a metal's formation energy can be about 0.1 eV too high for each Sn atom, as our fit to measured intermetallics also finds, with a wide scatter. That changes its energy above the hull only where elemental Sn is a competing phase."], "values": {"formation_energy_eV_per_atom": -0.574, "energy_above_hull_meV_per_atom": 0, "cohesive_energy_eV_per_atom": 5.76, "band_gap_eV": 0.0, "states_at_fermi_level_per_eV_per_atom": 0.14, "unenhanced_sommerfeld_coefficient_mJ_per_K2_per_mol_of_atoms": 0.33, "density_g_per_cm3": 16.72, "volume_Å3_per_atom": 15.92, "magnetic_order": "none", "formation_energy_with_spin_orbit_eV_per_atom": -0.525, "band_gap_with_spin_orbit_eV": 0.0, "states_at_fermi_level_with_spin_orbit_per_eV_per_atom": 0.14, "dimensions_of_bonding": 3, "is_polar": false, "nearest_neighbours_Å": {"Pt–Si": 2.46, "Pt–Sn": 2.81}, "neighbours": {"Pt1": "4 Sn at 2.81 Å and 8 Pt at 2.88 Å [cuboctahedron]", "Pt2": "2 Si at 2.46 Å (108° apart), 7 Pt (4 at 2.81 and 3 at 2.88 Å) and 2 Sn at 2.88 Å", "Sn": "12 Pt (4 at 2.81 and 8 at 2.88 Å) [cuboctahedron]", "Si": "8 Pt at 2.46 Å [cube]"}, "shortest_distances_of_other_pairs_Å": {"Sn–Sn": 3.98, "Si–Si": 3.98}, "lowest_mixture_of_other_formulas": [{"formula": "Pt7SnSi2", "space_group": "I4/mmm", "share_of_atoms": 0.714, "formation_energy_eV_per_atom": -0.627, "structure_is_from": "Alexandria"}, {"formula": "Pt3Sn", "space_group": "Pm-3m", "share_of_atoms": 0.286, "formation_energy_eV_per_atom": -0.393, "structure_is_from": "the Materials Project"}], "energy_above_that_mixture_meV_per_atom": -13}, "structure": {"cell": {"a": 3.978, "c": 7.042}, "sites": [["Pt", "1a", 0, 0, 0], ["Pt", "4i", 0, 0.5, 0.2956], ["Sn", "1c", 0.5, 0.5, 0], ["Si", "1b", 0, 0, 0.5]], "relaxed_in": "r²SCAN", "before_relaxation": {"source": "a calculated one from the Materials Project", "space_group": "P4/mmm", "cell": {"a": 3.983, "c": 7.043}, "sites": [["Pt", "1a", 0, 0, 0], ["Pt", "4i", 0, 0.5, 0.2955], ["Sn", "1c", 0.5, 0.5, 0], ["Si", "1b", 0, 0, 0.5]]}}, "notes_on_the_results": {"notes": ["No lower state came from starting with parallel spins.", "Its electrons could fill whole bands, but these overlap the next by at least 1.73 eV."]}, "run_times": {"relaxation_and_ground_state": ["The learned potential PET-MAD, first guess at the structure, which DFT may not use (7 atoms): 20 s on 4 vCPUs (AMD EPYC).", "Our DFT code, r²SCAN single point, 5 runs (7 atoms): from 6 s (72 k-points, spin-polarised) to 28 s (294 k-points, spin-polarised, light settings) on 4 vCPUs, summing to 55 s.", "Our DFT code, r²SCAN relaxation (7 atoms, 384 k-points, 4 steps): 13 s on 16 vCPUs (Intel Xeon).", "Our DFT code, r²SCAN single point with band energies (7 atoms, 384 k-points, bands at 205 k-points): 10 s on 4 vCPUs (AMD EPYC 9R45).", "Our DFT code, r²SCAN single point with density of states (7 atoms, 216 k-points, 1,728-point k-mesh for the density of states): 8 s on 4 vCPUs (Intel Xeon 6975P-C).", "Our DFT code, r²SCAN+SOC single point with density of states (7 atoms, 216 k-points, 1,728-point k-mesh for the density of states): 14 s on 16 vCPUs (AMD EPYC).", "Together these used 13 vCPU-minutes."]}}